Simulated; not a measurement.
{"formula": "Lu2CuO4", "space_group": "I4/mmm", "property": "magnetic ordering temperature, exchange couplings and magnons", "method": {"name": "r²SCAN linear response, with a classical Monte Carlo", "program": "The DFT code and UppASD 6.0.2"}, "notes": ["The spins are turned slightly, with all the electrons free to relax, and the energy is mapped on E = −Σ J e·e over pairs of unit vectors, so a positive J favours parallel spins.", "The response leaves out the U with which the crystal was relaxed.", "The Curie–Weiss temperature is much rougher than an ordering temperature, and can have the wrong sign where couplings compete.", "A coupling's neighbours are the number of such pairs that an atom of its first site has, on average.", "With the same couplings, quantum spins S would have mean-field and Curie–Weiss temperatures (S + 1)/S times as large as these classical ones.", "The remaining notes are on the crystal's structure and ground state.", "In our tests on ten oxides and oxychlorides of divalent Cu, the gap in r²SCAN with a U missed measured ones by 0.4 eV on average, and was from 1.0 too narrow to 0.4 too wide.", "r²SCAN+U can choose the wrong magnetic order, or give one to a crystal that really has none."], "caution": "Some of these results are doubtful; see the notes after them.", "values": {"neel_temperature_K": 210, "mean_field_temperature_K": 439, "curie_weiss_temperature_K": -345, "model_keeps_the_order": true, "magnon_bandwidth_meV": 564, "fastest_magnon_speed_km_per_s": 170, "mean_spins_with_what_they_induce_μB": {"Cu": 0.6}, "chief_couplings": [{"pair": "Cu–Cu", "distance_Å": 3.81, "neighbours": 4, "spins": "opposed", "J_meV": -22.2}, {"pair": "Cu–Cu", "distance_Å": 5.38, "neighbours": 4, "spins": "parallel", "J_meV": 8.7}, {"pair": "Cu–Cu", "distance_Å": 7.61, "neighbours": 4, "spins": "parallel", "J_meV": -7.0}, {"pair": "Cu–Cu", "distance_Å": 8.51, "neighbours": 8, "spins": "opposed", "J_meV": -1.8}, {"pair": "Cu–Cu", "distance_Å": 10.77, "neighbours": 4, "spins": "parallel", "J_meV": 2.9}]}, "structure": {"cell": {"a": 3.807, "c": 11.34}, "sites": [["Lu", "4e", 0, 0, 0.3481], ["Cu", "2a", 0, 0, 0], ["O", "4c", 0, 0.5, 0], ["O", "4d", 0, 0.5, 0.25]], "relaxed_in": "r²SCAN+U (U = 3 eV on Cu)", "starting_structure": "a calculated one from the Alexandria database"}, "ground_state": {"method": "r²SCAN+U", "program": "dft", "energy_above_hull_meV_per_atom": 84, "magnetic_order": "antiferromagnetic"}, "notes_on_the_results": {"notes": ["In this calculation it is an insulator, with a gap of 0.50 eV. That is judged on a k-mesh, between whose points so narrow a gap may close.", "All of one atom's couplings add up to: Cu +113 meV. In such a sum each counts as positive where it favours this order. The model fades them out between 7 and 14 Å, and each sum is of the faded ones, though the chief couplings are given whole. In the model, parallel spins lie 101 meV per spin above this order, with the structure held.", "This order isn't quite stable in the model, but cooling it in UppASD finds nothing that is lower by a thousandth of its energy.", "In one direction its order has next to no stiffness, since its layers or chains are hardly coupled or since couplings cancel, and a lone layer or chain of such spins never quite orders. So the Monte Carlo's figure is only an estimate: the temperature at which the order spreads across the finite sample that was simulated, or across one of its layers. Whether and where the real crystal orders would depend on its anisotropy and on quantum fluctuations, which are left out.", "The magnons are from linear spin-wave theory without anisotropy. The long waves' speed in the slowest direction couldn't be settled. The highest magnons lie above this calculation's gap of about 0.50 eV, though the theory assumes that they lie far below the electrons' own excitations. So their bandwidth may be far too high.", "The response is on a k-mesh of 162 points, with a smearing of 0.05 eV.", "On Cu, r²SCAN's magnons are probably too high, as Sr₂CuO₂Cl₂'s are by nearly half."]}, "run_times": {"this_property": ["r²SCAN single point (14 atoms, 96 k-points, spin-polarised, light settings): 25 s on 4 vCPUs (AMD EPYC).", "r²SCAN single point with exchange couplings (14 atoms, 162 k-points, spin-polarised): 3.0 min on 16 vCPUs (Intel Xeon).", "UppASD, classical Heisenberg Monte Carlo temperature scan with the model's ground state and spin waves (2 spins and 134 couplings per cell, supercells of some thousands of spins): 3.4 min on 2 vCPUs (AMD EPYC).", "Together these used 56 vCPU-minutes."]}}